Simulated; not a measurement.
{"formula": "Bi2GeS4", "space_group": "R-3m", "property": "electronic permittivity and Born charges", "method": {"name": "HSE06 perturbation theory, with the ions held, on the structure from r²SCAN+rVV10", "program": "dft", "known_error": "In our tests of HSE06 on 19 crystals without moments, the electronic permittivity was typically 2% from the measured one, and at worst 35% too low."}, "notes": ["Those differ slightly, which adds to the error of any difference between the runs, and can by itself fail a check.", "The indices and the reflectance, at normal incidence, hold well below the gap and above the vibrations, and the polarisability is by Clausius and Mossotti's relation. A single permittivity is a mean over directions, and the single index and the reflectance follow from the mean electronic permittivity. The principal indices are listed lowest first, and the birefringence is their spread.", "Tensors have x along a and y in the plane of a and b, and a Born tensor is that of the atom at its site's listed position, with a row for each direction of the field. An element's sites are numbered in the structure's order.", "The remaining notes are on the crystal's structure and ground state.", "The ground state's two gaps alone don't show whether spin–orbit coupling has inverted the bands.", "Without spin–orbit coupling, the gap in r²SCAN+rVV10 of a compound of Pb, Bi or Po can be far wider than the real one, as it is in PbTe and Bi₂Te₃.", "With spin–orbit coupling a gap in r²SCAN+rVV10 is usually too narrow, unless the bands are inverted, so it needn't be nearer the real one than the gap without."], "caution": "Some of these results are doubtful; see the notes after them.", "values": {"electronic_permittivity": 13.3, "refractive_index": 3.64, "principal_refractive_indices": [3.027, 3.912, 3.912], "birefringence": 0.886, "reflectance_below_the_gap": 0.324, "electronic_polarisability_Å3_per_formula_unit": 32.6, "electronic_permittivity_tensor": [[15.3, 0, 0], [0, 15.3, 0], [0, 0, 9.16]], "born_charges_e": [{"site": "Bi", "mean": 5.19, "tensor": [[6.39, 0, 0], [0, 6.39, 0], [0, 0, 2.8]]}, {"site": "Ge", "mean": 4.54, "tensor": [[5.63, 0, 0], [0, 5.63, 0], [0, 0, 2.36]]}, {"site": "S1", "mean": -3.22, "tensor": [[-4.21, 0, 0], [0, -4.21, 0], [0, 0, -1.25]]}, {"site": "S2", "mean": -4.24, "tensor": [[-5.0, 0, 0], [0, -5.0, 0], [0, 0, -2.73]]}]}, "structure": {"cell": {"a": 3.959, "c": 37.547}, "sites": [["Bi", "6c", 0, 0, 0.4238], ["Ge", "3a", 0, 0, 0], ["S", "6c", 0, 0, 0.1294], ["S", "6c", 0, 0, 0.2936]], "relaxed_in": "r²SCAN+rVV10", "starting_structure": "a calculated one, made by putting other elements into a structure from the Materials Project or the Crystallography Open Database and relaxing it with the learned potential PET-OMat"}, "ground_state": {"method": "r²SCAN+rVV10", "program": "dft", "energy_above_hull_meV_per_atom": 68, "magnetic_order": "none"}, "notes_on_the_results": {"notes": ["The field's k-mesh was a little too coarse. So HSE06's response is corrected by two thirds of the change that r²SCAN shows from that mesh to a converged one, since HSE06's electronic permittivity changed by about that share in our tests. Uncorrected, the mean electronic permittivity is 12.98.", "Where the gap without exact exchange is narrow or closed, as it is here, HSE06's electronic permittivity can be far off. In our test on PbS, as HSE06 relaxed it, it was 24% too low.", "Spin–orbit coupling may invert the bands, and these values, which leave it out, could then be far off.", "The structure's stability wasn't tested in HSE06. In r²SCAN+rVV10 a vibration at Γ is imaginary, at 53i cm⁻¹.", "The remaining notes are on the crystal's structure and ground state.", "Another structure of this formula, one built by analogy with a form of PbBi₂S₄, in space group Pnma, lies 9 meV per atom below the crystal."]}, "run_times": {"this_property": ["HSE06 single point (7 atoms, 64 k-points): 12 s on 16 vCPUs (AMD EPYC).", "HSE06 DFPT permittivity and Born charges with their ground state (7 atoms, 64 k-points): 12 min on 16 vCPUs (AMD EPYC).", "HSE06 DFPT permittivity and Born charges with their ground state (7 atoms, 196 k-points): 44 min on 32 vCPUs (AMD EPYC).", "r²SCAN DFPT permittivity and Born charges with their ground state (7 atoms, 64 k-points): 92 s on 4 vCPUs (AMD EPYC).", "r²SCAN DFPT permittivity and Born charges with their ground state (7 atoms, 196 k-points): 1.7 min on 16 vCPUs (AMD EPYC).", "r²SCAN DFPT permittivity and Born charges with their ground state (7 atoms, 128 k-points, 1,024-point k-mesh for the density and further k-points of its own for the field's response): 3.9 min on 4 vCPUs (Intel Xeon 6975P-C).", "Together these used 28 vCPU-hours."]}}